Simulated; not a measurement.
{"formula": "SrGaAlSe4", "space_group": "P4/nbm", "property": "dielectric response", "method": {"name": "r²SCAN perturbation theory for the field, and r²SCAN+rVV10 finite displacements for the vibrations, at 0 K", "program": "dft", "known_error": "In our tests against measurements, in r²SCAN, electronic permittivities of main-group and closed-shell compounds were typically 4% too high (65 crystals), and static ones under 20 were 4% off (85, mostly measured at room temperature)."}, "notes": ["The indices and the reflectance, at normal incidence, hold well below the gap and above the vibrations, and the polarisability is by Clausius and Mossotti's relation. A single permittivity is a mean over directions, and the single index and the reflectance follow from the mean electronic permittivity. The principal indices are listed lowest first, and the birefringence is their spread.", "Tensors have x along a and y in the plane of a and b, and a Born tensor is that of the atom at its site's listed position, with a row for each direction of the field.", "The listed frequencies are harmonic, at Γ and transverse, with each degenerate set given once. Stability away from Γ wasn't calculated.", "The remaining notes are on the crystal's structure and ground state.", "The gap in r²SCAN+rVV10 is typically 20 to 30% too narrow, by our tests."], "structure": {"origin_choice": 2, "cell": {"a": 7.733, "c": 6.201}, "sites": [["Sr", "2a", 0.25, 0.25, 0], ["Ga", "2d", 0.75, 0.25, 0.5], ["Al", "2c", 0.75, 0.25, 0], ["Se", "8m", 0.0814, 0.9186, 0.2468]], "relaxed_in": "r²SCAN+rVV10", "starting_structure": "a calculated one, made by putting other elements into a structure from the Materials Project or the Crystallography Open Database and relaxing it with the learned potential PET-OMat"}, "values": {"static_permittivity": 9.27, "electronic_permittivity": 5.48, "ionic_permittivity": 3.79, "refractive_index": 2.34, "principal_refractive_indices": [2.255, 2.255, 2.505], "birefringence": 0.25, "reflectance_below_the_gap": 0.161, "electronic_polarisability_Å3_per_formula_unit": 26.5, "static_permittivity_tensor": [[8.52, 0, 0], [0, 8.52, 0], [0, 0, 10.8]], "electronic_permittivity_tensor": [[5.08, 0, 0], [0, 5.08, 0], [0, 0, 6.27]], "born_charges_e": [{"site": "Sr", "mean": 2.55, "tensor": [[2.87, 0, 0], [0, 2.87, 0], [0, 0, 1.91]]}, {"site": "Ga", "mean": 2.76, "tensor": [[2.17, 0, 0], [0, 2.17, 0], [0, 0, 3.93]]}, {"site": "Al", "mean": 2.24, "tensor": [[1.88, 0, 0], [0, 1.88, 0], [0, 0, 2.94]]}, {"site": "Se", "mean": -1.89, "tensor": [[-1.73, 0.27, -0.29], [0.27, -1.73, 0.29], [-0.21, 0.21, -2.2]]}], "infrared_active_frequencies_cm-1": [86, 91, 109, 138, 163, 214, 240, 351, 405], "permittivity_that_each_adds": [0.51, 0.32, 0.31, 1.01, 0.0, 0.34, 0.87, 0.32, 0.12], "other_optical_frequencies_cm-1": [50, 65, 76, 78, 106, 107, 109, 115, 124, 124, 161, 176, 188, 210, 211, 227, 249, 370, 391], "highest_polar_longitudinal_frequency_cm-1": 419}, "ground_state": {"method": "r²SCAN+rVV10", "program": "dft", "energy_above_hull_meV_per_atom": 8, "magnetic_order": "none"}, "notes_on_the_results": {"notes": ["Of the 3.79 that the ions add to the mean permittivity, 1.01 comes from the vibration at 138 cm⁻¹ (kinetic energy 68% Se and 30% Sr), 0.87 from that at 240 cm⁻¹ (62% Ga and 32% Se) and 0.51 from that at 86 cm⁻¹ (78% Sr and 17% Se). The polar vibrations' mean frequency, weighted by what each adds and taken over inverse squares, is 134 cm⁻¹.", "The lowest optical vibration's kinetic energy is 70% Sr and 30% Se, and the highest one's 82% Al and 11% Se.", "The structure's symmetry forbids piezoelectricity."]}, "run_times": {"this_property": ["r²SCAN+rVV10 finite-difference Γ-point phonons with their ground state (14 atoms, 48 k-points): 54 s on 16 vCPUs (AMD EPYC).", "r²SCAN DFPT permittivity and Born charges with their ground state (14 atoms, 48 k-points, further k-points of its own for the field's response): 18 s on 16 vCPUs (Intel Xeon).", "Together these used 19 vCPU-minutes."]}}